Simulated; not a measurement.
{"formula": "CaPtAuGe2", "space_group": "P4/nmm", "property": "electric field gradients and quadrupole couplings", "method": {"name": "r²SCAN", "program": "dft", "known_error": "These runs use's own PAW data, which differ from the ground state's."}, "notes": ["The gradients are for atoms at rest. Vzz is the tensor's principal value of largest size. A coupling is the size of eQVzz/h, for the isotope's tabulated quadrupole moment Q (Stone, IAEA, INDC(NDS)-0833, 2021). A site's number counts its element's sites in the structure's order.", "Spin–orbit coupling is left out, which can move the gradients at and beside Pt and Au. In our tests it moved some heavy elements' by next to nothing, and Bi's in Bi₂Se₃ by over half.", "We haven't compared a gradient at Pt with measurement, so the known error doesn't cover it."], "caution": "Some of these results are doubtful; see the notes after them.", "structure": {"origin_choice": 2, "cell": {"a": 4.386, "c": 10.186}, "sites": [["Ca", "2c", 0.25, 0.25, 0.2519], ["Pt", "2c", 0.25, 0.25, 0.6177], ["Au", "2a", 0.75, 0.25, 0], ["Ge", "2b", 0.75, 0.25, 0.5], ["Ge", "2c", 0.25, 0.25, 0.8566]], "relaxed_in": "r²SCAN", "starting_structure": "a guess, made by putting other elements into another crystal's structure, and relaxing or resizing it with learned potentials"}, "values": {"sites": {"Ca": {"Vzz_1e21_V_per_m2": 0.71, "asymmetry": 0.0, "isotope": "43Ca", "quadrupole_coupling_size_MHz": 0.704, "highest_NQR_line_MHz": 0.151}, "Pt": {"Vzz_1e21_V_per_m2": -2.36, "asymmetry": 0.0}, "Au": {"Vzz_1e21_V_per_m2": -2.15, "asymmetry": 0.0, "Vzz_axis": "along c", "isotope": "197Au", "quadrupole_coupling_size_MHz": 28.4, "highest_NQR_line_MHz": 14.2}, "Ge1": {"Vzz_1e21_V_per_m2": -4.49, "asymmetry": 0.0, "isotope": "73Ge", "quadrupole_coupling_size_MHz": 21.3, "highest_NQR_line_MHz": 3.54}, "Ge2": {"Vzz_1e21_V_per_m2": -1.0, "asymmetry": 0.0, "isotope": "73Ge", "quadrupole_coupling_size_MHz": 4.73, "highest_NQR_line_MHz": 0.788}}}, "ground_state": {"method": "r²SCAN", "program": "dft", "energy_above_hull_meV_per_atom": 4, "magnetic_order": "none"}, "notes_on_the_results": {"notes": ["At Au, a coarser mesh of k-points changes the gradient by 10%.", "By Löwdin's projections in the DFT code, Au's d orbitals hold 9.62 electrons, and dxy + dx²−y² − (dxz + dyz)/2 − dz² is +0.02, with z along the axis of Vzz. These counts move charge from anions to cations, so they compare only between sites with like neighbours, and to about 0.03 electron. A positive imbalance makes Vzz more positive, but uneven p orbitals, which aren't counted, often outweigh it.", "The gradient at Pt is what is left of large parts that cancel.", "The gradient at Au is less sure than the known error says. Those of linear gold(I) were 11 to 38% too small, and those of square-planar gold(III) up to 1.9 mm/s off, most of all where the measured one is near zero.", "At Ca, Pt, Ge1 and Ge2, a coarser mesh of k-points may change the gradient by up to a quarter, or by 0.04 × 10²¹ V/m² where it is small."]}, "run_times": {"this_property": ["r²SCAN single point with electric field gradients (10 atoms, 2,028 k-points): 73 s on 4 vCPUs (Intel Xeon).", "r²SCAN single point with electric field gradients on a coarser k-mesh as a check (10 atoms, 968 k-points): 95 s on 4 vCPUs (Intel Xeon).", "r²SCAN single point (10 atoms, 432 k-points): 32 s on 4 vCPUs (AMD EPYC).", "Together these used 13 vCPU-minutes."]}}